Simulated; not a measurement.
{"formula": "Rb2NaCeCl6", "space_group": "Fm-3m", "property": "magnetic ordering temperature, exchange couplings and magnons", "method": {"name": "r²SCAN+U (U = 1 eV on Ce) fit to collinear orders' energies, with a classical Monte Carlo", "program": "The DFT code and UppASD 6.0.2", "known_error": "Our tests had too few crystals with such spins to give its error."}, "notes": ["These values belong to the calculated collinear order, which may well not be the real one, and another order would have others.", "The couplings are from the energies of collinear orders, with the relaxed crystal held. 8 runs were made, in cells of up to 40 atoms. The k-meshes have 9 to 27 points.", "The remaining notes are on the crystal's structure and ground state.", "In our tests on UO₂, CeO₂ and CeF₃, the gap in r²SCAN+U was about 1 to 3 eV too narrow (against the measured gaps in Chen and Kaltsoyannis, J. Phys. Chem. C 126, 11426, 2022; Lukens et al., Chemical Science, 2023; and Itoh et al., Journal of Luminescence, 2009).", "r²SCAN+U can choose the wrong magnetic order, or give one to a crystal that really has none."], "caution": "Some of these results are doubtful; see the notes after them.", "structure": {"cell": {"a": 10.87}, "sites": [["Rb", "8c", 0.25, 0.25, 0.25], ["Na", "4a", 0, 0, 0], ["Ce", "4b", 0.5, 0.5, 0.5], ["Cl", "24e", 0.2486, 0, 0]], "relaxed_in": "r²SCAN+U (U = 1 eV on Ce)", "starting_structure": "a calculated one from the Materials Project"}, "values": {"curie_temperature_K": null}, "ground_state": {"method": "r²SCAN+U", "program": "dft", "energy_above_hull_meV_per_atom": 46, "magnetic_order": "ferromagnetic", "kind_of_order_is_decided_in_this_method": false}, "notes_on_the_results": {"notes": ["Because of the f moments of Ce, none of the figures below is given as a value.", "They are fitted to E = −Σ J e·e over pairs of unit vectors, so a positive J favours parallel spins. There is 1 coupling, out to 7.7 Å, which takes in those of longer bonds. The fit misses the energies by 0.00 meV per spin, where those energies span 0.02 meV per spin. The spins are Ce 1.0 μB, by the orders' net moments. Spin–orbit coupling is left out, and the functional describes the f moments of Ce badly, so what follows may be far from the truth.", "No coupling reaches 0.01 meV, so its spins are as good as free, and there are no values.", "The remaining notes are on the crystal's structure and ground state.", "The magnetic order is undecided, since the lowest states are too close to rank with confidence. The spins lie 7.7 Å or more apart and hardly couple, so they would be paramagnetic at all but the lowest temperatures."]}, "run_times": {"this_property": ["r²SCAN+U single point, 4 runs (20 atoms, spin-polarised): from 16 s to 25 s (both of those: 3×3×3 k-mesh) on 4 vCPUs (AMD EPYC), summing to 82 s.", "r²SCAN+U single point, 4 runs (40 atoms, spin-polarised): from 28 s (9 k-points) to 91 s (18 k-points) on 16 vCPUs, summing to 3.6 min.", "Together these used 63 vCPU-minutes."]}}